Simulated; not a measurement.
{"formula": "Bi6TeO12", "space_group": "R-3", "property": "point defect", "of": {"defect": "O vacancy", "site": ["O", "18f", 0.039, 0.2019, 0.3902]}, "method": {"name": "r²SCAN+rVV10 supercell at one k-point, searched from several starting structures in PBEsol, corrected for its size, and set against HSE06's band edges", "program": "VASP 6.6.1, with our DFT code for the band edges and the permittivity, and pydefect 0.10.1 for the correction", "known_error": "Seven anion vacancies' levels were 0.6 eV from measured ones on average; formation energies were 0.5 eV off for Schottky and Frenkel pairs, nearly all in halides, and a like calculation of neutral oxygen vacancies was 0.8 eV off."}, "notes": ["In such a compound of Bi, HSE06's gap may be too wide as well as too narrow, and the levels' depths err with it. The edges' error also passes into the formation energies of charged states, and of those with a shallow or localised carrier.", "The remaining notes are on the crystal's structure and ground state.", "Without spin–orbit coupling, a wide gap in r²SCAN+rVV10 of an oxide of Bi is typically within about 10% of the measured edge of absorption.", "With spin–orbit coupling a gap in r²SCAN+rVV10 is usually too narrow, so it needn't be nearer the real one than the gap without."], "caution": "Some of these results are doubtful; see the notes after them.", "values": {"host_band_gap_eV": 3.52, "stable_charges": [2, 0], "further_charges_may_be_stable": true, "transition_levels": [{"charges": "+2/0", "above_valence_band_eV": 2.06, "below_conduction_band_eV": 1.46}], "formation_energy_with_fermi_level_at_valence_band_top_eV": {"+2": -2.35, "+1": -0.01, "0": 1.77}, "formation_energy_with_fermi_level_in_mid_gap_eV": 1.17, "growth_for_these_energies": {"favours_the_defect": "most", "chemical_potentials_from_elements_at_0_K_eV": {"O": -1.74}, "in_equilibrium_with": ["the phases into which the crystal would decompose, in its place", "solid Bi₂O₃ from the Materials Project", "solid Bi₆Te₂O₁₅", "solid Bi₂O₂(TeO₃) from the Materials Project"]}, "opposite_growth": {"chemical_potentials_from_elements_at_0_K_eV": {"O": -1.1}, "in_equilibrium_with": ["the phases into which the crystal would decompose, in its place", "O₂ gas at 1000 K and 1 bar"], "adds_to_formation_energy_eV": 0.64}, "capture_of_a_carrier": {"charge_before": 0, "captures": "hole", "zero_phonon_line_eV": 1.78, "relaxation_energy_eV": 0.74, "mean_phonon_energy_meV": 35, "huang_rhys_factor": null, "classical_barrier_to_nonradiative_capture_eV": 0.36, "emission_peak_if_radiative_eV": 1.04, "emission_width_at_300_K_eV": 0.49}}, "structure": {"cell": {"a": 10.41, "c": 9.317}, "sites": [["Bi", "18f", 0.0465, 0.2393, 0.6558], ["Te", "3a", 0, 0, 0], ["O", "18f", 0.0428, 0.172, 0.8845], ["O", "18f", 0.039, 0.2019, 0.3902]], "relaxed_in": "r²SCAN+rVV10", "starting_structure": "a calculated one from the Open Quantum Materials Database"}, "ground_state": {"method": "r²SCAN+rVV10", "program": "our DFT code", "energy_above_hull_meV_per_atom": 17, "magnetic_order": "none"}, "notes_on_the_results": {"notes": ["Charges from +2 to 0 were calculated, in a supercell of 76 atoms whose images lie 10.4 Å apart. There, at one mean-value k-point, away from Γ, VASP relaxed eight defect structures with PBEsol, and then, with r²SCAN+rVV10, the best at each charge that the defect held. A relaxation stops, often at its first step in the second functional, once it is predicted to gain under 4 meV more in the first or 8 meV in the second, and that gain is counted. One that runs out of steps may have up to 50 meV left. The size correction (after Kumagai and Oba) uses a static permittivity of 21 to 40 by axis. Of two sites it is on the one that is lowest at a charge of +2, by 0.40 eV in PBEsol. Its other charges were started only there, and on another site its levels may differ.", "Aligned by the mean electrostatic potential, HSE06's valence-band top lies 0.46 eV below r²SCAN+rVV10's, and its conduction-band bottom 0.27 eV above r²SCAN+rVV10's, whose gap is 2.79 eV with the supercell's settings. These values leave out spin–orbit coupling, which narrows the ground state's gap by 0.23 eV. Unless it is said below, a deep level stays put while those edges move, so its depth changes by that edge's shift.", "The level (+2/0) takes more than one electron at once (negative U), and there the charge +1 lies 0.28 eV higher.", "At a charge of +2, its 3 nearest Bi (at first 2.17 to 2.50 Å away) move by 0.1 to 0.4 Å outwards. At a charge of 0, its 3 nearest Bi (at first 2.17 to 2.50 Å away) move by up to 0.1 Å outwards and 0.3 Å inwards.", "These energies put the crystal 17 meV per atom above its competing phases of other formulas, which is within the functional's error, so it is taken as level with them, which narrows the chemical potentials' range or fixes them.", "At a charge of 0 the defect can capture a hole from the valence-band top, which frees 1.78 eV. The atoms then move, by 8.8 amu^½ Å in mass-weighted distance, and give 0.74 eV to phonons, so the emission peaks at 1.04 eV. Of that relaxation, 0.26 eV is the correction for the cell's size, mostly for the ions' polarisation beyond it. The motion and its forces are only those within the cell. By the forces that set off that motion, the phonons' mean energy is 35 meV, and so the Huang–Rhys factor is 21. That makes the band 0.38 eV wide at half its height in the cold, and 0.49 eV at 300 K. The two states' parabolas cross 0.36 eV up, which is the classical barrier to capture without light. Any error in HSE06's gap passes into these energies. This capture is at the level (+1/0), 1.78 eV above the valence-band top and 1.75 eV below the conduction-band bottom. That isn't among the levels above, since the state at a charge of +1 misses being stable by 0.28 eV where it comes nearest. In that state, with one unpaired electron and 46% of the atoms' spin on two Bi, its 3 nearest Bi (at first 2.17 to 2.50 Å away) move about 0.05 Å outwards. Stiff modes rule the phonons' mean energy, and far softer ones the atoms' motion, so that Huang–Rhys factor can't be trusted. The hole is taken from its band's edge, though by this method it first traps itself in this crystal, by perhaps 0.26 eV, which would lower the zero-phonon line by as much. In our tests in GaN, this method's emission peaks were 0.15 to 0.9 eV too low.", "No run was made at a negative charge, since the search stops where PBEsol shows no level of the defect's own for more electrons, so such a state isn't ruled out.", "O₂ is taken as no richer than at 1000 K and 1 bar, and all else is at 0 K. With the Fermi level less than 1.18 eV above the valence-band top its energy is below zero, so it would form until it had pushed the Fermi level back."]}, "run_times": {"this_property": ["Our DFT code, r²SCAN single point (19 atoms, 54 k-points): 9 s on 4 vCPUs (AMD EPYC).", "Our DFT code, r²SCAN single point (19 atoms, 144 k-points): 9 s on 16 vCPUs (AMD EPYC).", "Our DFT code, r²SCAN single point with band energies, 3 runs (19 atoms, 54 k-points): from 9 s (bands at 48 k-points) to 12 s (bands at 68 k-points) on 16 vCPUs (AMD EPYC), summing to 30 s.", "Our DFT code, r²SCAN single point with band energies (19 atoms, 80 k-points, bands at 4 k-points): 12 s on 4 vCPUs (AMD EPYC).", "Our DFT code, HSE06 single point with band energies (19 atoms, 54 k-points, bands at 3 k-points): 1.8 min on 16 vCPUs (AMD EPYC).", "Our DFT code, r²SCAN DFPT Γ-point phonons, permittivity and Born charges with their ground state (19 atoms, 54 k-points, further k-points of its own for the field's response): 49 s on 16 vCPUs (AMD EPYC).", "pydefect, finite-size charge corrections, 9 runs: 2 to 4 s each on 4 vCPUs (AMD EPYC), summing to 22 s.", "Its runs, timed or not, include those on the perfect crystal, and any on an element, but not those behind its hull of competing phases."]}}